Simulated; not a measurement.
{"formula": "Ag3MnI2F6", "space_group": "C2/m", "property": "electric field gradients and quadrupole couplings", "method": {"name": "r²SCAN+U (U = 1.7 eV on Mn)", "program": "dft", "known_error": "In our tests on 74 crystals, none a known magnet or with a U, 83 quadrupole couplings lay typically 10% from the measured ones, but small ones can be far off, and in four salts with nearly degenerate d orbitals Fe's Mössbauer splittings were mostly 1.6 to 3 times too large."}, "notes": ["The gradients are for atoms at rest. Vzz is the tensor's principal value of largest size. A coupling is the size of eQVzz/h, for the isotope's tabulated quadrupole moment Q (Stone, IAEA, INDC(NDS)-0833, 2021). A site's number counts its element's sites in the structure's order.", "Spin–orbit coupling is left out, which can move the gradients at and beside I. In our tests it moved some heavy elements' by next to nothing, and Bi's in Bi₂Se₃ by over half.", "The gradients are those of the magnetic state, whose order, uneven filling of the orbitals or slight distortion can give a site a gradient or an asymmetry that the structure's symmetry forbids. Where it makes a site's atoms differ, the largest is given. An NQR line leaves out the hyperfine field of that order, which would split it.", "The remaining notes are on the crystal's structure and ground state.", "r²SCAN+U can choose the wrong magnetic order, or give one to a crystal that really has none."], "caution": "The crystal's structure or ground state is in some doubt; see the notes after the results.", "values": {"sites": {"Ag1": {"Vzz_1e21_V_per_m2": -8.3, "asymmetry": 0.1}, "Ag2": {"Vzz_1e21_V_per_m2": 7.18, "asymmetry": 0.05}, "Mn": {"Vzz_1e21_V_per_m2": 0.46, "asymmetry": 0.17, "isotope": "55Mn", "quadrupole_coupling_size_MHz": 3.67, "highest_NQR_line_MHz": 1.1}, "I": {"Vzz_1e21_V_per_m2": -30.5, "asymmetry": 0.11, "Vzz_axis": "at 39° to its shortest bond (to Ag)", "isotope": "127I", "quadrupole_coupling_size_MHz": 507, "highest_NQR_line_MHz": 152}, "F1": {"Vzz_1e21_V_per_m2": 11.9, "asymmetry": 0.06}, "F2": {"Vzz_1e21_V_per_m2": 13.3, "asymmetry": 0.35}}}, "structure": {"cell": {"a": 12.724, "b": 6.409, "c": 5.512, "beta": 91.13}, "sites": [["Ag", "2a", 0, 0, 0], ["Ag", "4f", 0.25, 0.25, 0.5], ["Mn", "2d", 0, 0.5, 0.5], ["I", "4i", 0.2055, 0, 0.889], ["F", "4i", 0.3816, 0, 0.3099], ["F", "8j", 0.0604, 0.2967, 0.3175]], "relaxed_in": "r²SCAN+U (U = 1.7 eV on Mn)", "starting_structure": "a calculated one from the Alexandria database"}, "ground_state": {"method": "r²SCAN+U", "program": "dft", "energy_above_hull_meV_per_atom": 57, "magnetic_order": "ferromagnetic"}, "notes_on_the_results": {"notes": ["By Löwdin's projections, I's p orbital along the axis of Vzz holds 1.83 electrons, and the two across it 1.67 each on average. These counts move charge from anions to cations, so they compare only between sites with like neighbours, and to about 0.03 electron. In our tests an imbalance of under 0.2 electron followed the gradient poorly.", "At Ag1, Ag2, Mn, F1 and F2, a coarser mesh of k-points may change the gradient by up to a quarter, or by 0.04 × 10²¹ V/m² where it is small.", "The remaining notes are on the crystal's structure and ground state.", "The electrons with a U may settle in several states, and this is the lowest that a search found in this cell.", "The ground state's Fermi level lies about 0.6 eV below a gap of about 1.1 eV, with 1 hole between them for every 12 atoms.", "The crystal comes out as a metal with its U, which suits insulators: a U favours moments, and an order of charges or orbitals that would open a gap can be missed."]}, "run_times": {"this_property": ["r²SCAN+U single point with electric field gradients, 2 runs (12 atoms, spin-polarised): 2.1 min (384 k-points) and 2.4 min (864 k-points) on 16 vCPUs (Intel Xeon).", "r²SCAN+U single point (12 atoms, 512 k-points, spin-polarised): 2.3 min on 16 vCPUs (Intel Xeon).", "Together these used 1.8 vCPU-hours."]}}